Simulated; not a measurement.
{"what": "The least recoil energy that knocks HfF off a surface, as in sputtering and in the ion step of plasma atomic layer etching", "surface": "bare amorphous HfO₂, then modified (O replaced by 2 F: 12 in the cell, or 10.0 per nm²)", "kick": "It's given to the group HfF, led by its Hf, with ligands that it shared with its neighbours, along the outward normal. All its atoms get the same velocity, whereas a real collision usually hits one. Of a recoil of the Hf alone, only 90% would be the motion of the group as a whole, so its threshold could be quite different.", "series": "Other records change the material, its ending, the modifier, its coverage, the kicked atoms or the angle.", "method": "Born–Oppenheimer molecular dynamics in plane-wave PAW DFT, with r²SCAN in VASP, a cutoff of 400 eV and no dipole correction. It has Γ alone, Gaussian smearing of 0.08 eV, whose free energy it follows, and the PAW files F, H, Hf_pv and O.", "search": "The kicked atoms are given one common velocity, and the rest start still, at 0 K. Velocity Verlet moves them on VASP's forces, with no thermostat and a time step that keeps each move under about 0.1 Å. As bonds stretch, the electrons are solved again from spin-polarised starts, and a lower state is taken. A trial near the threshold then goes back to about where that state became the lower. The energy that it still gains is added to the outward motion of the kicked atoms and their ligands. A trial ends once the leading atom has turned back, or has come clear, with whatever it carries, by 2.5 Å more than the covalent radii's sum and at least 4 Å, or by 0.8 Å less once it's over the whole slab and pulled by under 0.2 eV/Å. One that does neither in 1.6 ps or 700 steps, or that nears the slab's next image, counts as not leaving. One that is clear counts as leaving if it has energy to spare. That is its kinetic energy along the normal, less the binding that remains and the numerical drift of the total energy, of which a hot molecule, or one with atoms that weren't kicked, is charged only its rise's share. The binding comes from the slab and the fragment calculated apart, each neutral and as it stands. Kicks are tried until one that takes it off and one that doesn't lie within 6%. That assumes that a stronger kick never does less, which can fail where the atom runs into others or can take them with it. Where that seemed likely, a weaker kick was tried too.", "limits": "This is one site and one direction, and counts only the first flight. What leaves is taken to be neutral, and the electrons stay in their lowest state that was found. Their total spin is free to change, which a real flight may be too quick for, and would then cost more. There are no vibrations, which would spread the threshold, and no spin–orbit coupling, which would lower it for a heavy open-shell atom. It isn't the ion energy at which sputtering begins, since an ion passes on only part of its energy, and that has to be turned outwards.", "check_against_measurements": "Three thresholds in r²SCAN were checked against electron-beam damage. A threshold's largest part is the energy to free an atom, which was checked by 24 elements' cohesive energies, without zero-point or spin–orbit terms. In r²SCAN those are a mean of 0.36 eV (6%) off, and the differences between elements 0.51 eV (25%), of which 94% have the right sign. The three thresholds meet the marks that were set beforehand, and those differences miss theirs, of 20%. Neither check has a surface of this sort, so it's unchecked.", "slab": "Hf₂₈F₂₄H₆O₄₇, over 119 Å². The slab was cut from a glass that the learned potential PET-MAD-S 1.6 quenched from the melt, and that r²SCAN+rVV10 relaxed to zero stress. Its lower part is held, and carries three split water molecules. That potential placed the water, and annealed the slab, and r²SCAN+rVV10 then chose among several forms. Of the surface before its modification: This is one patch of 1.2 nm² of one glass, whose sites differ from each other and from other patches'. The modified layer is the lowest, in r²SCAN+rVV10 in our DFT code, of those that learned potentials proposed after 13,508 trial structures. A plasma leaves a layer that is less ordered, and often thicker. Its lattice is r²SCAN+rVV10's, from our DFT code. Its free atoms were relaxed in r²SCAN in VASP, to a largest force of 0.04 eV/Å.", "threshold_in_r²SCAN": {"eV": 21.0, "between_eV": [20.9, 21.07], "found": "where the spare energy vanishes, by interpolation", "the_Hf_leaves_just_above_it_as": "HfF₂O"}, "the_kicked_atoms": {"about": "In r²SCAN, before the kick. Bonds are judged by distance, up to 1.25 times the covalent radii's sum, but none is counted between a compound's cations, and only one for an H on a non-metal. Bader's charges scatter by about 0.1 e between like atoms.", "kicked_mass_Da": 197.5, "depth_of_the_Hf_under_the_highest_atom_Å": 3.97, "bonds_to_the_rest_Å": {"Hf–O": [2.04, 2.13, 2.14, 2.14, 2.14], "Hf–F": [2.24, 2.65], "F–Hf": [2.08]}, "bonds_within_the_group_Å": {"Hf–F": [2.09]}, "in_the_way": "Going straight, a kicked Hf would pass 2.75 Å from Hf 68. They're 3.34 Å apart at rest, and their covalent radii sum to 3.50. So it probably has to squeeze past, and the threshold may not be a measure of its bonds alone.", "Bader_charges_e": {"the_kicked_Hf": 2.66, "the_whole_group": 1.95, "mean_of_the_atoms_that_hold_it": {"F": -0.76, "Hf": 2.79, "O": -1.32}}, "the_slab's_gap_on_these_k_points_eV": 4.59}, "frozen_removal_energy": {"about": "The energy to take the kicked atoms far away with every atom frozen, theirs and the slab's, as single points on the r²SCAN structure. The slab and the free atoms are each neutral, and each the lowest that a few starting spins led to. The other methods start from r²SCAN's electronic states, and only rVV10 has long-range dispersion. Nothing relaxes, so it's more than a desorption energy.", "eV": {"r²SCAN": 20.77, "r²SCAN+rVV10": 21.21, "PBEsol": 20.43, "RPBE": 17.64, "HSE06": 20.78}, "the_methods": "agree that it costs energy", "spread_eV": 3.57, "spread_%_of_r²SCAN's": 17.2, "moments_in_r²SCAN_μB": {"free HfF": 1, "the slab that is left": 3.0}}, "trials_in_r²SCAN": [{"kick_eV": 19.81, "outcome": "the Hf turned back", "after_fs": 360, "steps_calculated": 139, "highest_rise_of_the_group's_centre_Å": 4.97, "drift_of_the_total_energy_%_of_the_kick": 4.3}, {"kick_eV": 20.9, "outcome": "HfF₂O comes clear, but would fall back", "after_fs": 391, "steps_calculated": 150, "highest_rise_of_the_group's_centre_Å": 6.39, "binding_that_remains_eV": 0.23, "spare_eV": -0.22, "drift_of_the_total_energy_%_of_the_kick": 4.5}, {"kick_eV": 21.07, "outcome": "HfF₂O leaves", "after_fs": 345, "steps_calculated": 135, "highest_rise_of_the_group's_centre_Å": 6.34, "binding_that_remains_eV": 0.37, "spare_eV": 0.07, "drift_of_the_total_energy_%_of_the_kick": 3.7}, {"kick_eV": 22.4, "outcome": "HfF₂O leaves", "after_fs": 261, "steps_calculated": 108, "highest_rise_of_the_group's_centre_Å": 6.46, "kinetic_energy_along_the_normal_eV": 2.99, "binding_that_remains_eV": 0.04, "spare_eV": 2.61, "drift_of_the_total_energy_%_of_the_kick": 2.3}, {"kick_eV": 29.37, "outcome": "HfF₂O leaves", "after_fs": 196, "steps_calculated": 98, "highest_rise_of_the_group's_centre_Å": 6.82, "kinetic_energy_along_the_normal_eV": 8.84, "binding_that_remains_eV": 0.26, "spare_eV": 8.1, "drift_of_the_total_energy_%_of_the_kick": 2.1}], "the_slowest_flight_that_left": {"about": "In r²SCAN, after the kick of 21.07 eV. The rise, the kinetic energy and the pull are along the normal, for the centre of mass of the kicked atoms with any ligands that hung on them, less any that have broken away. Their moment is that within the PAW spheres, which hold only part of it.", "columns": ["fs", "rise_Å", "kinetic_energy_eV", "the_cell's_potential_energy_eV", "pull_back_eV_per_Å", "moment_μB"], "rows": [[13.11, 0.58, 18.43, 2.39, 7.53, 0.0], [23.89, 1.02, 15.09, 4.41, 7.19, 0.0], [38.15, 1.53, 11.96, 6.34, 5.1, 0.0], [53.73, 2.04, 9.69, 7.5, 3.91, 0.0], [71.16, 2.55, 8.01, 8.82, 2.59, 0.0], [87.93, 3.0, 7.06, 9.57, 2.01, 0.0], [109.79, 3.55, 6.2, 10.32, 0.76, 0.0], [130.51, 4.05, 5.21, 11.27, 4.24, 0.0], [154.87, 4.52, 2.74, 12.7, 4.31, 0.0], [191.81, 5.0, 1.11, 13.65, 0.24, 0.0], [239.66, 5.52, 1.15, 13.96, 1.86, 0.0], [298.92, 6.01, 0.55, 15.35, -0.38, 0.0]], "hardest_pull_eV_per_Å": 7.9, "at_a_rise_of_Å": 0.76, "as_HfF₂O_comes_clear": {"angle_from_the_normal_deg": 46, "kinetic_energy_of_its_sideways_motion_eV": 0.95, "kinetic_energy_of_its_rotation_and_vibration_eV": 1.04, "kinetic_energy_of_the_slab_eV": 4.22, "largest_move_of_an_atom_of_the_slab_Å": 2.35}}, "tests_of_the_method": {"The frozen removal energy in r²SCAN on a shifted 2×2 mesh": {"eV": 20.78, "difference_eV": 0.01, "difference_%": 0.0}}, "structure": {"about": "In Å, with atoms counted from 0.", "cell": [[11.045, 0.0, 0.0], [-0.301, 10.819, 0.0], [0.0, 0.0, 26.7]], "symbols": ["O", "O", "O", "Hf", "Hf", "O", "O", "O", "Hf", "O", "Hf", "Hf", "O", "O", "O", "O", "O", "Hf", "O", "Hf", "Hf", "O", "O", "O", "O", "O", "O", "Hf", "O", "O", "Hf", "O", "Hf", "Hf", "O", "Hf", "O", "O", "O", "Hf", "O", "H", "H", "O", "H", "H", "O", "H", "H", "O", "Hf", "O", "O", "O", "O", "O", "Hf", "Hf", "O", "Hf", "O", "O", "O", "Hf", "O", "Hf", "Hf", "Hf", "Hf", "Hf", "O", "O", "O", "F", "F", "F", "F", "F", "F", "F", "F", "O", "F", "F", "F", "F", "O", "Hf", "Hf", "O", "Hf", "Hf", "O", "F", "F", "F", "F", "F", "F", "F", "F", "F", "F", "F", "F"], "positions": [[4.261, 1.958, 4.916], [9.528, 8.735, 4.066], [10.165, 4.413, 4.75], [1.026, 4.792, 4.981], [-0.088, 9.996, 4.558], [4.146, 7.474, 2.655], [6.901, 8.256, 4.61], [1.971, 3.436, 3.627], [3.057, 7.979, 4.209], [5.046, 4.194, 6.951], [2.333, 1.742, 4.914], [5.618, 2.347, 6.356], [9.872, 0.572, 5.287], [7.57, 2.533, 5.751], [1.544, 9.102, 3.87], [0.983, 5.385, 6.872], [2.018, 6.307, 4.3], [8.725, 8.243, 5.782], [9.403, 6.454, 6.39], [8.717, 4.309, 6.109], [5.617, 9.168, 6.042], [10.53, 9.066, 6.431], [4.279, 2.08, 8.061], [5.564, 0.263, 6.567], [1.72, 0.124, 5.932], [3.958, 7.954, 6.117], [6.887, 7.56, 6.973], [8.797, 1.012, 6.78], [7.66, 9.826, 6.836], [9.74, 2.813, 7.216], [-0.152, 6.857, 7.828], [7.726, 4.499, 7.956], [0.732, 10.249, 7.7], [0.517, 3.438, 7.92], [1.548, 3.061, 6.13], [6.206, 5.764, 7.69], [1.466, 8.172, 7.661], [6.846, 1.814, 8.203], [5.192, 9.052, 8.168], [3.387, 7.977, 8.179], [6.962, 5.309, 5.578], [6.879, 6.044, 4.958], [6.892, 8.544, 3.691], [1.034, 0.885, 3.479], [0.503, 1.544, 3.021], [2.618, 3.776, 3.006], [4.565, 9.685, 4.312], [4.377, 10.627, 4.22], [3.936, 6.808, 2.0], [4.213, 6.156, 8.311], [4.022, 3.983, 8.799], [9.411, 8.072, 8.736], [9.989, 0.188, 8.246], [10.349, 5.03, 8.688], [5.733, 4.357, 9.621], [2.828, 10.222, 8.551], [5.147, 0.327, 8.648], [7.404, 8.666, 8.764], [1.059, 1.429, 8.322], [7.386, 3.257, 9.528], [6.876, 6.822, 9.419], [0.398, 9.842, 9.814], [4.442, 0.35, 10.554], [10.817, 1.087, 9.928], [8.313, 4.641, 10.713], [10.37, 4.858, 10.704], [10.177, 8.371, 10.708], [7.539, 6.504, 11.337], [7.849, 9.828, 12.615], [5.287, 1.041, 12.365], [9.565, 6.609, 11.528], [0.279, 3.079, 9.96], [8.05, 8.597, 10.784], [6.305, 2.035, 10.792], [6.69, 10.441, 9.532], [9.761, 9.014, 12.654], [1.175, 2.4, 13.776], [3.404, 1.701, 12.584], [8.043, 9.999, 14.464], [5.289, 0.613, 14.192], [7.169, 11.767, 12.639], [1.394, 1.003, 11.194], [9.26, 10.798, 11.228], [8.976, 2.066, 10.018], [10.498, 3.314, 12.156], [2.095, 4.51, 8.815], [0.461, 6.902, 9.93], [4.769, 5.153, 12.874], [2.363, 10.201, 10.689], [2.965, 8.159, 10.192], [1.646, 2.898, 12.033], [2.079, 6.723, 11.293], [12.219, 4.977, 11.61], [7.417, 7.819, 13.009], [4.943, 5.502, 14.682], [3.185, 6.641, 12.984], [3.069, 4.096, 13.063], [3.375, -0.913, 12.469], [6.85, 5.189, 12.789], [3.637, 5.433, 10.853], [3.205, 3.015, 10.47], [5.844, 9.876, 12.16], [5.392, 3.188, 12.755], [5.462, 6.751, 11.755], [0.98, 8.321, 11.97]], "held_atoms": [0, 1, 2, 3, 4, 5, 6, 7, 8, 9, 10, 11, 12, 13, 14, 15, 16, 17, 18, 19, 20, 21, 22, 23, 24, 25, 26, 27, 28, 29, 30, 31, 32, 33, 34, 35, 36, 37, 38, 39, 40, 41, 42, 43, 44, 45, 46, 47, 48], "kicked_atoms": [66, 75], "direction_of_the_kick": [0, 0, 1], "moves_of_over_0.2_Å_by_the_end_of_the_trial_at_21.07_eV": {"Hf 56": [-0.2, -0.08, 0.12], "O 58": [0.09, 0.12, 0.16], "O 61": [0.14, 0.25, -0.05], "O 62": [0.06, -0.21, 0.24], "Hf 63": [0.24, 0.18, 0.21], "O 64": [0.31, 0.61, 0.47], "Hf 65": [0.15, 0.17, -0.05], "Hf 66": [0.27, -2.29, 6.42], "Hf 67": [-0.25, 0.15, 0.04], "Hf 68": [-1.09, -0.54, 1.06], "Hf 69": [0.15, 0.24, 0.19], "O 70": [-0.78, -0.93, 5.52], "O 72": [-0.13, -0.44, 1.71], "F 74": [0.23, -0.11, -0.12], "F 75": [0.92, -4.65, 5.59], "F 76": [0.1, 0.16, 0.64], "F 77": [0.0, -0.09, 0.38], "F 78": [0.34, -0.76, 0.17], "F 79": [1.09, 0.92, -0.05], "F 80": [-0.38, -0.96, -0.36], "O 81": [0.1, 0.0, 0.28], "F 82": [1.29, -3.27, 7.12], "F 83": [-0.01, -0.07, 0.39], "F 84": [0.23, -0.92, 0.13], "O 86": [-0.19, 0.0, 0.61], "Hf 87": [-0.14, 0.15, 0.23], "Hf 88": [-0.12, -0.13, 0.11], "Hf 90": [-0.01, -0.1, 0.53], "Hf 91": [-0.34, 0.22, 0.6], "O 92": [-0.19, -0.25, 0.39], "F 93": [-1.87, 0.08, 1.42], "F 94": [-0.42, -0.15, 0.29], "F 95": [0.02, 0.25, 0.41], "F 96": [-0.01, 0.09, 0.22], "F 97": [-1.44, -0.86, -0.16], "F 98": [-0.22, 0.23, 0.11], "F 99": [-0.14, 0.16, 0.44], "F 101": [-1.08, 0.27, 1.34], "F 102": [-0.19, 0.18, -0.16], "F 103": [-0.12, 0.25, -0.06], "F 104": [-0.3, -1.17, 1.42]}}, "run_times": ["r²SCAN relaxation in VASP (105 atoms): 699 s on 32 vCPUs (Intel Xeon).", "single point in VASP (r²SCAN), 8 runs (101 to 105 atoms): 125 to 1,322 s each on 32 vCPUs (AMD EPYC, Intel Xeon).", "single points of a free atom or molecule in VASP, in several spin states (r²SCAN), 5 runs (2 to 4 atoms): 100 to 199 s each on 16 vCPUs (AMD EPYC, Intel Xeon).", "a leg of a r²SCAN trajectory in VASP, 14 runs (105 atoms): 833 to 4,773 s each on 32 vCPUs (AMD EPYC, Intel Xeon).", "single points in VASP (r²SCAN, r²SCAN+rVV10, PBEsol, RPBE), 2 runs (103 to 105 atoms): 135 to 906 s each on 32 vCPUs (AMD EPYC).", "single points of a free atom or molecule in VASP, in several spin states (r²SCAN, r²SCAN+rVV10, PBEsol, RPBE) (2 atoms): 229 s on 16 vCPUs (Intel Xeon).", "r²SCAN single point in VASP, with Bader's charges by critic2 (105 atoms): 156 s on 32 vCPUs (AMD EPYC).", "single points in VASP (r²SCAN, HSE06), 2 runs (103 to 105 atoms): 863 to 4,050 s each on 32 vCPUs (AMD EPYC, Intel Xeon).", "single points of a free atom or molecule in VASP, in several spin states (r²SCAN, HSE06) (2 atoms): 155 s on 16 vCPUs (AMD EPYC)."]}